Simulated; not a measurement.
{"formula": "NiO2", "space_group": "P-3m1", "property": "core-level binding energy in X-ray photoemission", "of": {"line": "Ni 2p3/2"}, "method": {"name": "HSE06 without the valence electrons' spin–orbit coupling, with a core electron taken out of one atom in a supercell of 54 atoms, and the valence electrons relaxed (ΔSCF)", "program": "dft", "known_error": "In our tests without moments, this calculation in HSE06 put 15 measured lines of elements past Ti too low by 0.4 to 2.8 eV, so only differences between one element's crystals should be set against measurements."}, "notes": ["The hole leaves the supercell charged. The DFT code adds 0.22 eV for its periodic images, with the electrons' permittivity of 4.4 to 13.5 that it gives in r²SCAN.", "Counted from the valence band's top, an energy tells as much of that top as of the atom's charge, and a spectrum that is counted from the Fermi level would lie higher.", "The energies are the calculation's own, with no measured line to set their scale. In the supercell, the DFT code's search for a lower state of the electrons was off. Satellites, vibrations and surfaces are left out.", "The remaining notes are on the crystal's structure and ground state.", "In a compound of low-spin Fe, Co or Ni without moments, the gap in r²SCAN+U+rVV10 can be too wide as well as too narrow."], "structure": {"cell": {"a": 2.77, "c": 4.35}, "sites": [["Ni", "1a", 0, 0, 0], ["O", "2d", "1/3", "2/3", 0.2171]], "relaxed_in": "r²SCAN+U+rVV10 (U = 2.4 eV on Ni)", "starting_structure": "a calculated one from the Materials Project"}, "values": {"binding_energy_from_the_valence_band_top_eV": 853.35, "counted_from": "the valence band's top"}, "ground_state": {"method": "r²SCAN+U+rVV10", "program": "dft", "energy_above_hull_meV_per_atom": 156, "magnetic_order": "none"}, "notes_on_the_results": {"notes": ["The same calculation in plain r²SCAN gives 857.99 eV. Part of that difference is the core's own, and alike in all of the element's crystals."]}, "run_times": {"this_property": ["HSE06 single point (3 atoms, 450 k-points): 6 s on 16 vCPUs (Intel Xeon).", "r²SCAN DFPT permittivity and Born charges with their ground state (3 atoms, 756 k-points, 756-point k-mesh for the density and further k-points of its own for the field's response): 16 s on 4 vCPUs (AMD EPYC).", "pydefect, image-charge correction: 1 s on 4 vCPUs (AMD EPYC).", "HSE06 ΔSCF core-level binding energy from a ground state and a spin-polarised core-hole run (54 atoms, 18 k-points): 19 min on 16 vCPUs (AMD EPYC).", "r²SCAN+U+rVV10 single point (3 atoms, 324 k-points): 6 s on 4 vCPUs (AMD EPYC).", "r²SCAN single point (3 atoms, 324 k-points): 3 s on 4 vCPUs (AMD EPYC).", "r²SCAN ΔSCF core-level binding energy from a ground state and a spin-polarised core-hole run (54 atoms, 18 k-points): 52 s on 16 vCPUs (Intel Xeon).", "Together these used 5.3 vCPU-hours."]}}